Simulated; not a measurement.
{"title": "Selective deposition: the packing of a layer of pyrrole on amorphous Si₃N₄ with 4.3 NH₂ and 4.3 NH per nm²", "series": [{"series": "Selective deposition: a layer of pyrrole on each surface", "what_changes": "the surface"}, {"series": "Selective deposition: a layer of each inhibitor on amorphous Si₃N₄ with 4.3 NH₂ and 4.3 NH per nm²", "what_changes": "the inhibitor"}], "layer": "a layer of C₄H₄N and H from pyrrole, held by N–Si bonds, in which each molecule has opened one of the face's own bonds", "equation": "pyrrole → C₄H₄N* + H*", "notation": "A star marks what is bound to the surface. The bonds to the face that are named or listed are only those of each molecule's largest fragment.", "method": {"slab": "The slab was cut from a glass that learned NEP potentials quenched from the melt, and that r²SCAN+rVV10 relaxed to zero stress. Its lower part is held, and the cut bonds there are capped with H. The learned PET-MAD-S 1.6 annealed both the glass and the slab's top, and r²SCAN+rVV10 then chose among several forms. For this record DFT relaxed all but the 39 held atoms of the slab's 105 (Si₃₁N₄₆H₂₈), in a periodic cell of 10.73 by 10.87 Å at 87° (1.16 nm²) that is 27.5 Å high.", "dft": "Plane-wave PAW DFT, with a cutoff of 510 eV (around which the plane waves fade out), the Γ point alone, Gaussian smearing of 0.01 eV and a dipole correction. Each gas is one molecule in a box, at the same cutoff. Structures were converged on r²SCAN+rVV10's own forces, nearly always to 0.04 eV/Å, and to 0.1 unless a doubt says otherwise, by our optimiser, in which a learned potential only chooses the next point. Each energy is then a single point with a search for lower electronic states, magnetic ones included. The values in HSE06-D3(BJ), optB88-vdW, rev-vdW-DF2 and ωB97M-V are such single points on r²SCAN+rVV10's structures, and not those methods' own minima or saddles.", "form": "Its form is the product of a first reaction on the clean face: scission of its N–H bond. Each molecule adds across a bond of the face's, which opens. The first takes the best of those, which may be a strained one.", "search": "Molecules were added one at a time, from 261 starts in all, which the potential PET-MAD (PET-MAD-S 1.6, learned from r²SCAN without spin), with D3(BJ) added, relaxed and ranked. In that search each took the lowest site that was left, and the earlier ones kept theirs, though DFT may have preferred other sites at each coverage. The best were also annealed from 450 K with a second learned potential. At each listed coverage DFT took a few steps from the best few of each search, and relaxed the lowest. A lower packing may exist."}, "known_errors": ["This method's transition states missed our check against measurements: r²SCAN+rVV10 put 18 of 19, mostly of small molecules on silicon and metals, lower against the gas than experiments do, and was off by 0.38 eV on average (76% of their mean size, or 3.7 decades in a rate at 250 °C), and rev-vdW-DF2 by 0.30 eV (59%). A second check judged r²SCAN+rVV10's mean errors by pass marks that we fixed beforehand. Its measurements are mostly of small molecules, and its desorptions mostly of weakly bound ones, near 200 K. The 55 free-energy barriers to desorption from metals were 22% off, mostly too high, which passes, but is no better than guessing one value for all (rev-vdW-DF2 was 30% off, mostly too low, and misses). Without Au and Ag r²SCAN+rVV10's error is 32%, which would miss. The 31 on bare oxides and graphite were 18% off, which passes (rev-vdW-DF2 was 29% off, and misses). The 20 prefactors of desorption were 1.5 decades off, mostly too high, which only just passes, but is no better than guessing one value for all. The 16 free-energy barriers to a first reaction on metals were 26% off, mostly too low, which misses (rev-vdW-DF2 was 26% off, mostly too low, and misses). The 14 free-energy barriers to a layer's decomposition on metals were 51% off, mostly too high, which misses, and is no better than guessing one value for all (rev-vdW-DF2 was 50% off, and misses). The worst was four times too high, in a perfect layer that left its fragments no free site, and 3 more layers gave no value. The 10 chances that a precursor reacts at a collision were 4.2 decades off, too high in 8, which misses, and is no better than guessing one value for all (rev-vdW-DF2 was 4.0 decades off, too high in 8, and misses). About half of those references are our estimates from the dose that saturates a face, whereas the calculation is for its best site. The 12 chances that H₂ or CH₄ reacts at a collision with a metal were 1.6 decades off, too high in 12, which passes (rev-vdW-DF2 was 1.0 decades off, too high in 10, and passes). The 43 full layers' densities were 27% off, which misses. On metals the outcome was right for 42 of 43 molecules that react on heating, and 18 of 27 that leave whole, which misses. Another 5 of its slowest cases hadn't ended. No rate was checked for a precursor of Mo, Ru or Hf, on a native oxide, or for any precursor on a layer.", "Of 30 random early layers that were searched again, twice as hard and from another seed, 28 (nine on conductors) were compared in r²SCAN+rVV10, as the other two had since been given another form. The full layer's count changed in 10 (36%), by one molecule in seven and by two in three, so its density is rough. At the same coverage the mean energy of adding moved by 0.05 eV on average (4% of its mean size), either way. The first molecule's moved by over 0.1 eV in five, and by 0.69 eV (32%) at most.", "This is one patch of 1.2 nm² of one glass, whose sites differ from each other and from other patches'. Its top has tetrahedra that share an edge, which may be unusually reactive.", "Every molecule takes one form, that of the first on the clean face, and counts only if it lies about as close to the face as that. Later reactions, such as further bonds to the face or cross-links, are left out, as are the barriers to adding each molecule. The cell holds a whole number of molecules, so the density comes in steps of 0.86 per nm². A real layer has disorder and gaps that so small a cell can't show.", "Energies are electronic ones, extrapolated to no smearing, with no zero-point, thermal or entropy terms and no spin–orbit coupling. They hold for this slab and coverage, and the slab's size wasn't varied for this case.", "These are calculated steps on ideal slabs, and no forecast of whether or where a film grows, even where the methods agree. A rule that we built on such steps called 22 of 50 published cases of selective deposition rightly (44%), where always saying “no selectivity” gets 25.", "The Si₃N₄ slab isn't in its lowest form. The values here count from the slab as it was prepared, unless they say otherwise."], "doubts": ["Some of these results are doubtful; see the notes after them."], "coverages": {"about": "An energy of adding is the equation's, for each molecule that was added since the row before, and is negative where that is favourable. Heights are those of each molecule's top atom above the clean face's four highest heavy atoms. The hidden share and the widest opening (a circle's diameter) are of the molecules' van der Waals spheres, seen from straight above. The spacing is the mean distance to the nearest molecule's foot. Charges are Bader's, for each molecule's largest fragment. All but the energies are r²SCAN+rVV10's.", "in_order": [{"molecules": 0, "per_nm2": 0.0, "protons_on_the_face": {"N–H": 15}, "dipole_e_Å": 0.48, "levels_from_the_vacuum_eV": {"highest_filled": -4.53, "lowest_empty": -0.76}}, {"molecules": 1, "per_nm2": 0.9, "energy_of_adding_eV": {"r²SCAN+rVV10": -2.04, "rev-vdW-DF2": -1.89, "optB88-vdW": -2.06, "HSE06-D3(BJ)": -1.98, "ωB97M-V": -2.02}, "bonds_to_the_face": {"N–Si": {"for_each_molecule": 1.0, "mean_Å": 1.77}}, "heights_Å": [3.6], "spacing_Å": 10.7, "hidden_share": 0.22, "widest_opening_Å": 8.4, "charge_e": -0.84, "protons_on_the_face": {"N–H": 16}, "dipole_e_Å": 0.19, "levels_from_the_vacuum_eV": {"highest_filled": -5.07, "lowest_empty": -0.99}}, {"molecules": 2, "per_nm2": 1.7, "is": "the full layer", "bonds_to_the_face": {"N–Si": {"for_each_molecule": 1.0, "mean_Å": 1.76}}, "heights_Å": [3.7, 3.9], "spacing_Å": 4.0, "hidden_share": 0.4, "widest_opening_Å": 6.9, "charge_e": -0.83, "protons_on_the_face": {"N–H": 17}, "dipole_e_Å": 0.13, "levels_from_the_vacuum_eV": {"highest_filled": -5.11, "lowest_empty": -0.96}}, {"molecules": 3, "per_nm2": 2.6, "is": "one more than the full layer", "bonds_to_the_face": {"N–Si": {"for_each_molecule": 1.0, "mean_Å": 1.76}}, "heights_Å": [3.8, 3.9, 4.1], "spacing_Å": 4.4, "hidden_share": 0.59, "widest_opening_Å": 4.3, "charge_e": -0.83, "protons_on_the_face": {"N–H": 18}, "dipole_e_Å": -0.12, "levels_from_the_vacuum_eV": {"highest_filled": -5.23, "lowest_empty": -1.19}}]}, "full_layer": {"criterion": "By our own criterion the layer is full once further molecules would each gain over 1.4 eV less than the first, on average. That includes 0.9 eV, as its first molecule lies deeper than in the separate calculation on the clean face. The rest is the least limit that we use.", "molecules": 2, "per_nm2": 1.7, "count_by_each_method_among_the_listed_coverages": {"r²SCAN+rVV10": 2, "rev-vdW-DF2": 2, "optB88-vdW": 2, "HSE06-D3(BJ)": 2, "ωB97M-V": 2}}, "values": [{"quantity": "the energy of adding the first molecule", "eV": {"r²SCAN+rVV10": -2.04, "rev-vdW-DF2": -1.89, "optB88-vdW": -2.06, "HSE06-D3(BJ)": -1.98, "ωB97M-V": -2.02}, "agreement": "The slab's 5 methods with dispersion agree on the sign, and span 0.17 eV, or 8% of r²SCAN+rVV10's value."}, {"quantity": "the mean energy of adding a molecule, up to the full layer", "eV": {"r²SCAN+rVV10": -1.58, "rev-vdW-DF2": -1.44, "optB88-vdW": -1.6, "HSE06-D3(BJ)": -1.55, "ωB97M-V": -1.6}, "agreement": "The slab's 5 methods with dispersion agree on the sign, and span 0.16 eV, or 10% of r²SCAN+rVV10's value."}], "structure": {"about": "The full layer as r²SCAN+rVV10 relaxed it, in Å, without the hydrogens on carbon. The vacuum lies along +z.", "cell_in_the_plane": [[10.73, 0.0], [0.59, 10.85]], "molecules": ["C 5.80 0.12 17.22; C 4.65 0.95 17.15; C 4.40 1.18 15.82; N 5.35 0.52 15.06; C 6.21 -0.11 15.93; H 8.01 0.50 13.55", "C 4.43 6.49 16.21; C 4.54 7.72 16.90; C 3.99 8.69 16.10; N 3.55 8.11 14.93; C 3.83 6.76 15.00; H 1.85 9.51 11.52"], "atoms_of_the_face_that_they_are_bonded_to": "N 0.84 9.53 11.44; Si 5.83 1.20 13.50; N 7.21 0.28 12.95; Si 2.61 8.83 13.63"}, "notes_on_the_results": {"doubts": ["By r²SCAN+rVV10 this form wouldn't be taken up in 100 s at 100 Pa and then stay for a second, between 100 and 300 °C, so the layer may not form.", "The layer that we call full hides 40% of the face, not counting the face's own groups, and has an opening 6.9 Å wide. One more molecule can be added, and only our criterion on its energy stops the layer there.", "Its first molecule's energy is -2.04 eV in r²SCAN+rVV10, where the separate calculation of its reactions on the clean face gave -0.69, at another site or in another pose or cell."]}, "run_times": ["search for a layer's packing with the learned potential PET-MAD and D3(BJ), 5 runs (115 to 155 atoms): 397 to 597 s each on 32 vCPUs (AMD EPYC, Intel Xeon).", "r²SCAN+rVV10 relaxation, with the learned potential PET-MAD choosing the steps, 3 runs (105 to 115 atoms): 20 to 120 s each on 16 vCPUs (AMD EPYC).", "r²SCAN+rVV10 single point, with a search for lower electronic states, 7 runs (105 to 145 atoms): 43 to 79 s each on 16 vCPUs (AMD EPYC, Intel Xeon).", "anneals by molecular dynamics, and relaxations with a learned potential, and not DFT, 4 runs (115 to 145 atoms): 61 to 80 s each on one shared H100.", "r²SCAN+rVV10 start of a relaxation, with the learned potential PET-MAD choosing the steps, 20 runs (115 to 145 atoms): 32 to 77 s each on 16 vCPUs (AMD EPYC).", "r²SCAN+rVV10 relaxation of a molecule in the DFT code, with the learned potential PET-MAD choosing the steps (10 atoms): 48 s on 8 vCPUs (AMD EPYC).", "r²SCAN+rVV10 single point of a molecule in the DFT code, with a search for lower electronic states (10 atoms): 37 s on 8 vCPUs (AMD EPYC).", "search for a layer's weakest molecule with the learned potential PET-MAD and D3(BJ) (125 atoms): 73 s on 16 vCPUs (AMD EPYC).", "rev-vdW-DF2 single point, with a search for lower electronic states, 5 runs (105 to 135 atoms): 35 to 52 s each on 16 vCPUs (AMD EPYC).", "optB88-vdW single point, with a search for lower electronic states, 5 runs (105 to 135 atoms): 39 to 43 s each on 16 vCPUs (AMD EPYC).", "HSE06-D3(BJ) single point, with a search for lower electronic states, 5 runs (105 to 135 atoms): 11 to 16 s each on one H200.", "ωB97M-V single point, with a search for lower electronic states, 5 runs (105 to 135 atoms): 19 to 33 s each on one H200.", "rev-vdW-DF2 single point of a molecule in the DFT code, with a search for lower electronic states (10 atoms): 27 s on 8 vCPUs (Intel Xeon).", "optB88-vdW single point of a molecule in the DFT code, with a search for lower electronic states (10 atoms): 22 s on 8 vCPUs (AMD EPYC).", "HSE06-D3(BJ) single point of a molecule in the DFT code, with a search for lower electronic states (10 atoms): 34 s on 8 vCPUs (AMD EPYC).", "ωB97M-V single point of a molecule in the DFT code, with a search for lower electronic states (10 atoms): 112 s on 8 vCPUs (AMD EPYC)."]}